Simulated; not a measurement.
{"series": "Exchange of F in MF6 with NH3, in the gas", "what_changes": "the central atom, M", "about": "These values are gathered from the members' own records, and the series may have further members that aren't given here. A pair of members is compared in the methods that have both. The methods disagree on it if two put it in opposite orders, each by more than any stated margin, and it's otherwise too close to tell if one is within that margin. Signs are counted likewise. A percentage is null where the mean size is within the margin. Agreement between methods doesn't show that they're right.", "quantities": [{"quantity": "the reaction's enthalpy at 298 K, in kJ/mol", "methods_and_checks": ["Single points, in Gaussian bases, on PBE0-D3(BJ) structures, with shared vibrational and spin–orbit terms. CCSD(T) is in a triple-zeta basis, with MP2's correction to quadruple zeta. A member may never have been made. The check that follows covers only the members that are marked as within it. On 30 measured exchange enthalpies (nearly all the mean, per ligand, of replacing all of a centre's halides, methyls or hydrides with HF or water), ωB97M-V is off by a mean of 5 kJ/mol (11%), and passes the marks that were set beforehand."], "members": [{"member": "MoF6", "ωB97M-V": 30.5, "PBE0-D3(BJ)": 25.1, "r²SCAN-D4": 39.5, "ωB97M(2)": 29.1, "CCSD(T)": 9.5}, {"member": "WF6", "ωB97M-V": 45.4, "PBE0-D3(BJ)": 40.1, "r²SCAN-D4": 52.4, "ωB97M(2)": 42.9, "CCSD(T)": 38.3}, {"member": "ReF6", "note": "ReF6 has a degenerate ground state, whose spin–orbit lowering (about 17 kJ/mol to first order) is treated only roughly, and may be missed in part or wholly. Every method shares that error.", "ωB97M-V": -17.9, "PBE0-D3(BJ)": -23.0, "r²SCAN-D4": -7.8, "ωB97M(2)": -20.9, "CCSD(T)": -36.4}, {"member": "RuF6", "note": "Without the double hybrid the functionals' values of the reaction energy still span 57 kJ/mol, and no CCSD(T) decides between them. In ωB97M-V, RuF5(NH2) is a mixture of spins (⟨S²⟩ is 2.87, against 2.00 for a pure triplet), and its energy isn't corrected for that. Its own record has more doubts.", "ωB97M-V": -143.7, "PBE0-D3(BJ)": -131.9, "r²SCAN-D4": -87.1, "ωB97M(2)": -108.0}, {"member": "IrF6", "note": "In ωB97M-V the broken-symmetry doublet (a mixture of spins, with ⟨S²⟩ = 1.06 in ωB97M-V) of IrF5(NH2) is only 8 kJ/mol higher, which is too little to be sure of its spin. The DFT code warned of IrF5(NH2) in CCSD(T) (large singles), so that method's value is less sure.", "ωB97M-V": -72.9, "PBE0-D3(BJ)": -71.8, "r²SCAN-D4": -49.7, "ωB97M(2)": -69.1, "CCSD(T)": -80.9}], "agreement": {"margin": 4.0, "all methods": {"on_each_member's_sign": {"agree": 5, "disagree": 0}, "on_each_pair's_order": {"agree": 10, "disagree": 0}}, "PBE0-D3(BJ) against ωB97M-V": {"on_each_member's_sign": {"agree": 5, "disagree": 0}, "on_each_pair's_order": {"agree": 10, "disagree": 0}, "mean_difference": -0.58, "mean_absolute_difference_as_percent_of_the_mean_size": 9.2}, "r²SCAN-D4 against ωB97M-V": {"on_each_member's_sign": {"agree": 5, "disagree": 0}, "on_each_pair's_order": {"agree": 10, "disagree": 0}, "mean_difference": 21.2, "mean_absolute_difference_as_percent_of_the_mean_size": 34.1, "mean_absolute_difference_in_changes_between_members_as_percent_of_their_mean_size": 23.5}, "ωB97M(2) against ωB97M-V": {"on_each_member's_sign": {"agree": 5, "disagree": 0}, "on_each_pair's_order": {"agree": 10, "disagree": 0}, "mean_difference": 6.52, "mean_absolute_difference_as_percent_of_the_mean_size": 14.9, "mean_absolute_difference_in_changes_between_members_as_percent_of_their_mean_size": 17.4}, "CCSD(T) against ωB97M-V": {"on_each_member's_sign": {"agree": 4, "disagree": 0}, "on_each_pair's_order": {"agree": 6, "disagree": 0}, "mean_difference": -13.7, "mean_absolute_difference_as_percent_of_the_mean_size": 32.8, "mean_absolute_difference_in_changes_between_members_as_percent_of_their_mean_size": 12.9}}}, {"quantity": "the saddle point's enthalpy over the separate reactants at 298 K, in kJ/mol", "methods_and_checks": ["Single points, in Gaussian bases, on PBE0-D3(BJ) structures, with shared vibrational and spin–orbit terms. CCSD(T) is in a triple-zeta basis, with MP2's correction to quadruple zeta. A member may never have been made. The check that follows covers only the members that are marked as within it. A check on 9 measured activation energies (of β-hydride elimination from alkyls of B, Al and Ga, and of the decay of SiH4, Si2H6 and GeH4) missed its marks, as only 5 gave a saddle in PBE0. With ωB97M-V added for such saddles, 9 of the same cases give one, and ωB97M-V is off by a mean of 10 kJ/mol (6.3%), and most on Si2H6, whose saddle lies under its products. Its changes between like molecules are 83% off, and too few are clear for a verdict. Any complex of the two reactants isn't calculated here. Where a Lewis acid meets a base such as NH3 or H2O, the barrier from their complex can be higher by 100 kJ/mol or more."], "members": [{"member": "MoF6", "ωB97M-V": 69.4, "PBE0-D3(BJ)": 66.0, "r²SCAN-D4": 64.7, "ωB97M(2)": 76.9, "CCSD(T)": 65.7}, {"member": "WF6", "ωB97M-V": 88.1, "PBE0-D3(BJ)": 84.2, "r²SCAN-D4": 84.1, "ωB97M(2)": 90.9, "CCSD(T)": 97.0}, {"member": "ReF6", "note": "ReF6 has a degenerate ground state, whose spin–orbit lowering (about 17 kJ/mol to first order) is treated only roughly, and may be missed in part or wholly. Every method shares that error.", "ωB97M-V": 63.2, "PBE0-D3(BJ)": 60.4, "r²SCAN-D4": 62.3, "ωB97M(2)": 67.4, "CCSD(T)": 67.2}, {"member": "RuF6", "note": "The saddle lies below the separate reactants, which first bind to each other. Without the double hybrid the functionals' values of the reaction energy still span 57 kJ/mol, and no CCSD(T) decides between them. In ωB97M-V, the saddle is a mixture of spins (⟨S²⟩ is 3.01, against 2.00 for a pure triplet), and its energy isn't corrected for that. Its own record has more doubts. ", "ωB97M-V": -34.3, "PBE0-D3(BJ)": -18.0}, {"member": "IrF6", "note": "In ωB97M-V the broken-symmetry doublet (a mixture of spins, with ⟨S²⟩ = 1.06 in ωB97M-V) of IrF5(NH2) is only 8 kJ/mol higher, which is too little to be sure of its spin. Its own record has more doubts.", "ωB97M-V": 73.3, "PBE0-D3(BJ)": 97.2, "r²SCAN-D4": 122.4, "ωB97M(2)": 91.1, "CCSD(T)": 86.6}]}]}